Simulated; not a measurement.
{"formula": "Sr2BiSbO6", "space_group": "Pn-3", "property": "electric field gradients and quadrupole couplings", "method": {"name": "r²SCAN", "program": "dft", "known_error": "In our tests on 74 crystals, 83 quadrupole couplings of various elements lay typically 10% from the measured ones, and within 25% four times in five, though small ones can be far off."}, "notes": ["The gradients are for atoms at rest. Vzz is the tensor's principal value of largest size. A coupling is the size of eQVzz/h, for the isotope's tabulated quadrupole moment Q (Stone, IAEA, INDC(NDS)-0833, 2021, and for Bi arXiv:2503.19488). A site's number counts its element's sites in the structure's order. The gradients are calculated with harder PAW data than usual, which can change the gradients at elements other than Bi by about a tenth.", "Spin–orbit coupling is left out, which can move the gradients at and beside Bi and Sb. In our tests it moved some heavy elements' by next to nothing, and Bi's in Bi₂Se₃ by over half.", "The remaining notes are on the crystal's structure and ground state.", "With spin–orbit coupling a gap in r²SCAN is usually too narrow, so it needn't be nearer the real one than the gap without."], "caution": "The crystal's structure or ground state is in some doubt; see the notes after the results.", "structure": {"origin_choice": 2, "cell": {"a": 8.415}, "sites": [["Sr", "2a", 0.25, 0.25, 0.25], ["Sr", "6d", 0.25, 0.75, 0.75], ["Bi", "4b", 0, 0, 0], ["Sb", "4c", 0.5, 0.5, 0.5], ["O", "24h", 0.0348, 0.5423, 0.7695]], "relaxed_in": "r²SCAN", "starting_structure": "a calculated one from the Materials Project"}, "values": {"sites": {"Sr1": {"Vzz_1e21_V_per_m2": 0.0}, "Sr2": {"Vzz_1e21_V_per_m2": 14.5, "asymmetry": 0.06, "isotope": "87Sr", "quadrupole_coupling_size_MHz": 107, "highest_NQR_line_MHz": 17.8}, "Bi": {"Vzz_1e21_V_per_m2": -0.77, "asymmetry": 0.0, "Vzz_axis": "along ⟨111⟩", "isotope": "209Bi", "quadrupole_coupling_size_MHz": 7.84, "highest_NQR_line_MHz": 1.31}, "Sb": {"Vzz_1e21_V_per_m2": -0.139, "asymmetry": 0.0, "isotope": "121Sb", "quadrupole_coupling_size_MHz": 1.82, "highest_NQR_line_MHz": 0.547}, "O": {"Vzz_1e21_V_per_m2": 8.71, "asymmetry": 0.16, "isotope": "17O", "quadrupole_coupling_size_MHz": 5.39, "highest_NQR_line_MHz": 1.61}}}, "ground_state": {"method": "r²SCAN", "program": "dft", "energy_above_hull_meV_per_atom": 41, "magnetic_order": "none"}, "notes_on_the_results": {"notes": ["Among the atoms of Bi, Vzz lies along 4 different directions.", "By Löwdin's projections, Bi's p orbital along the axis of Vzz holds 0.52 electrons, and the two across it 0.52 each on average. These counts move charge from anions to cations, so they compare only between sites with like neighbours, and to about 0.03 electron. In our tests an imbalance of under 0.2 electron followed the gradient poorly.", "The remaining notes are on the crystal's structure and ground state.", "Another structure of this formula, one from Alexandria in space group P2_1/c, lies 37 meV per atom below the crystal.", "The ground state's band edges weren't searched for again with spin–orbit coupling, so its gap with that may be too wide.", "Without spin–orbit coupling, a wide gap in r²SCAN of an oxide of Bi is typically within about 10% of the measured edge of absorption."]}, "run_times": {"this_property": ["r²SCAN single point with electric field gradients (40 atoms, 5×5×5 k-mesh, 800 eV cutoff): 15 s on 16 vCPUs (AMD EPYC).", "r²SCAN single point (40 atoms, 5×5×5 k-mesh): 28 s on 16 vCPUs (Intel Xeon).", "Together these used 11 vCPU-minutes."]}}